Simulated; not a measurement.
{"property": "adsorption energy", "adsorbate": "XeF2", "adsorbate_name": "xenon difluoride", "adsorbate_formula": "F2Xe", "surface": "a free sheet of graphene", "series": ["Adsorption of fluorinating gases on a free sheet of graphene, changing the gas", "Adsorption of XeF2 on layered materials, changing the material"], "definition": "The energy of the slab with one adsorbate, less those of the relaxed clean slab and the free adsorbate, so that a negative one means binding. It has no zero-point, thermal or spin–orbit term.", "method": "Plane-wave PAW DFT, with a dipole correction and Gaussian smearing of 0.2 eV, extrapolated to none. r²SCAN+rVV10 relaxed the slabs at a cutoff of 570 eV with a shifted 3×3 mesh. rev-vdW-DF2 and RPBE-D3 are self-consistent single points on those structures, at 510 eV. D3 is the dftd3 library's, with zero damping for RPBE. The free adsorbate is in a box, at Γ with 0.01 eV of smearing. The DFT code's cutoffs are the middle of a smooth edge, and its single points have its search for lower electronic states. The slab's runs have no spin.", "slab": "The sheet has the bulk crystal's lattice, and one atom is held so that it can't drift. Its cell has 50 C, and one adsorbate on one side, which is 0.77 per nm².", "search": "The learned potential PET-MAD with D3 and another learned potential proposed poses from 208 starts and 24 further moves. DFT took a few steps in 8 trials, and went on to relax 5. The search was for the whole molecule, and didn't look for its reactions, whose products may lie much lower. Starts were put in contact, so a barrier may lie between the gas and a structure here.", "known_errors": "Against 9 measured energies of hydrocarbons, N₂ and CO on graphite or graphene, r²SCAN+rVV10 passed our check. It missed them by 0.01 eV on average (3% of their mean), and changes between like cases by 0.02 eV (7%). The other methods' errors in the energies were 6% in rev-vdW-DF2 and 6% in RPBE-D3. None of those adsorbates had F or Xe, so this case counts as unchecked. In 76 adsorptions of molecules on silicon and, less often, its oxide and nitride, mostly weak ones, the mean differences from our values corrected to CCSD(T) were 8% (0.05 eV) for r²SCAN+rVV10, 10% for rev-vdW-DF2, 12% for ωB97M-V, 15% for RPBE-D3 and 17% for HSE06-D3. In 70 random cases, two searches that were at least as thorough as this one differed by over 0.05 eV in five (by up to 1.2 eV, or about 50%), and in a sixth only one of them found a minimum with the molecule whole. So a lower structure is missed in a few per cent or more. In 25 cases, 1.3 to 2 times the area moved the energy by 0.02 eV on average (1%), and 0.19 at most. In 27 cases on nine crystalline faces, a slab half as thick again moved it by 0.01 eV on average (1%) and 0.08 at most, but on rutile TiO₂(110) the thickness moved it by up to 0.3 eV (12%).", "adsorption_energy_eV": {"r²SCAN+rVV10": -0.27, "rev-vdW-DF2": -0.24, "RPBE-D3": -0.23}, "agreement": "The 3 functionals agree on the sign. They span 0.04 eV, or 15% of r²SCAN+rVV10's value.", "in_r²SCAN+rVV10": {"geometry": {"about": "A bond here is a distance within 0.4 Å of the sum of two covalent radii, or 0.3 Å with H.", "binding": "No atom of it is within bonding distance of the surface, and it has no ordinary hydrogen bond.", "pair_that_comes_nearest_to_a_bond_ang": {"adsorbate Xe to surface C": 3.62}, "height_of_its_lowest_F_over_the_outermost_C_ang": 3.29, "its_most_changed_bonds_free_and_adsorbed_ang": {"Xe–F": [[1.993, 1.998], [1.993, 1.998]]}, "largest_move_in_the_slab_but_for_H_ang": {"C": 0.04}, "shortest_distance_to_its_periodic_images_ang": 8.29}, "parts_of_the_energy_eV": {"straining_the_slab": 0.0, "straining_the_adsorbate": 0.0, "joining_the_two_in_those_shapes": -0.27}, "rVV10's_term_within_the_whole_eV": -0.17, "bader_charges_e": {"net_on_the_adsorbate's_atoms": -0.01}, "dipole_of_the_free_adsorbate_debye": 0.0, "work_function_clean_and_covered_eV": [4.27, 4.37], "vibrations": {"about": "Harmonic and unscaled. The slab is fixed. Modes against the surface are rough, and those under 100 cm⁻¹ aren't listed.", "free_per_cm": [549, 508, 209, 208], "adsorbed_per_cm": [537, 499, 210, 206], "change_of_zero_point_energy_on_adsorption_eV": 0.01}, "other_relaxed_structures": [{"binding": "It is split into Xe (with no bond to the surface) and 2 × F (bonded to the surface's C). Within the adsorbate 2 Xe–F bonds opened.", "energy_from_the_same_zero_eV": 0.07}], "structure": {"about": "In Å, from the slab's nearest atom, with z along the outward normal.", "cell_ang": [[12.274, 0.0, 0.0], [-6.137, 10.629, 0.0], [0.0, 0.0, 21.0]], "adsorbate": ["Xe 1.20 -0.74 3.34", "F -0.79 -0.63 3.31", "F 3.20 -0.86 3.35"], "nearest_atoms_of_the_slab": ["C 0.00 0.00 0.00", "C 2.46 -1.42 0.00", "C 0.00 -1.42 0.00", "C 2.46 0.00 0.00", "C -1.23 0.71 0.02", "C 3.68 -2.13 0.02", "C 1.23 -2.13 0.00", "C -1.23 -2.13 0.02", "C 1.23 0.71 0.00", "C 3.68 0.71 0.02", "C -2.45 0.00 0.03", "C -2.45 -1.42 0.03", "C 4.91 -1.42 0.03", "C 4.91 0.00 0.03"]}}, "orbital_levels_from_the_vacuum_eV": {"about": "An empty level within 1.2 eV of the vacuum is left out.", "r²SCAN+rVV10": {"free_adsorbate": {"highest_filled": -8.55, "lowest_empty": -3.85}}}, "runs_below": "They are those on the slab with its adsorbate, and any that ran out of memory. The references' had like inputs, and are left out with their warnings. The first steps were stopped after six on purpose, which the DFT code can call a failure.", "run_times": ["relaxations with a learned potential, and not DFT (53 atoms): 14 s on one shared H100.", "search for poses with the learned potential PET-MAD-S 1.6.0 and D3 (53 atoms): 344 s on 16 vCPUs (Intel Xeon).", "r²SCAN+rVV10 first steps from several poses in the DFT code, 2 runs (53 atoms): 330 to 423 s each on 8 vCPUs (AMD EPYC).", "r²SCAN+rVV10 relaxation, 5 runs (53 atoms): 40 to 846 s each on 8 vCPUs (AMD EPYC, Intel Xeon).", "r²SCAN+rVV10 forces at displaced structures, for vibrations, in the DFT code (53 atoms): 467 s on 8 vCPUs (AMD EPYC).", "r²SCAN+rVV10 single point, 3 runs (53 atoms): 34 to 211 s each on 8 vCPUs (AMD EPYC, Intel Xeon).", "rev-vdW-DF2 and RPBE single points (53 atoms): 120 s on 8 vCPUs (Intel Xeon)."]}